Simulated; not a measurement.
{"formula": "K3TlPd3O8", "space_group": "C2/m", "property": "orbital make-up of the electronic states", "method": {"name": "r²SCAN, with Löwdin's projections of the states", "program": "our DFT code", "known_error": "In our tests on 61 crystals, our DFT code and VASP agreed within 0.05 eV on a centre and 1 point on a share nine times in ten, but another choice of orbitals often changes a share by 10 to 60% of itself, and typically moves a centre by 0.1 eV, or by 0.3 for an early metal's d and 0.7 for a metal's p."}, "notes": ["Our DFT code projects the states on free atoms' orbitals, made orthogonal by Löwdin's method, and our own script averages over energy, so counts and shares are approximate.", "A shell's centre is the mean energy of the middle 80% of its filled states, over all its element's atoms, and its marks are the means around their 10% and 90% points. Its count includes its share of the bonds, so a formally empty shell has one too.", "What a shell has below the lowest energy that is counted, as in the 2s bands of N, O and F, is left out, so its count can be short.", "Energies are from the valence-band top, and states are counted down to −12 eV, or −17 for K 3p and Tl 6s. A shell may have gaps between its marks, so its centre is a mean and needn't be a level. Weight in a distant band can pull a mark far out, and the centre too.", "The shares of the highest filled and the lowest empty state are means over any states that are degenerate with them. Those within 0.3 eV can differ, since a flatter band nearby can outweigh that state.", "The rest of the states lies in shells that aren't named, such as most elements' outer s, or in no orbital, as between the atoms. Most metals' empty p shells aren't projected on, so their neighbours' counts and shares take in part of that weight.", "These states are calculated without spin–orbit coupling, which would split Tl 6p."], "caution": "The crystal's structure or ground state is in some doubt; see the notes after the results.", "values": {"filled_shells": {"K 3p": {"electrons_per_atom": 5.9, "centre_eV": -13.88, "lower_mark_eV": -14.4, "upper_mark_eV": -13.3}, "Tl 6s": {"electrons_per_atom": 1.0, "centre_eV": -5.82, "lower_mark_eV": -7.5, "upper_mark_eV": -2.0}, "Tl 6p": {"electrons_per_atom": 0.7, "centre_eV": -4.06, "lower_mark_eV": -6.3, "upper_mark_eV": -1.4}, "Pd 4d": {"electrons_per_atom": 8.1, "centre_eV": -3.57, "lower_mark_eV": -6.3, "upper_mark_eV": -0.8}, "O 2p": {"electrons_per_atom": 4.9, "centre_eV": -3.5, "lower_mark_eV": -6.1, "upper_mark_eV": -1.2}}, "shares_within_0.3_eV_of_the_valence_band_top_percent": {"Pd 4d": 48, "O 2p": 47, "the rest": 6}, "shares_within_0.3_eV_of_the_conduction_band_bottom_percent": {"Pd 4d": 44, "O 2p": 40, "Tl 6p": 5, "the rest": 12}, "shares_of_the_highest_filled_state_percent": {"O 2p": 54, "Pd 4d": 41, "the rest": 4}, "shares_of_the_lowest_empty_state_percent": {"Pd 4d": 43, "O 2p": 34, "Tl 6p": 7, "the rest": 16}}, "structure": {"cell": {"a": 11.869, "b": 6.275, "c": 6.76, "beta": 117.49}, "sites": [["K", "2a", 0, 0, 0], ["K", "4e", 0.25, 0.25, 0], ["Tl", "2c", 0, 0, 0.5], ["Pd", "2d", 0, 0.5, 0.5], ["Pd", "4f", 0.25, 0.25, 0.5], ["O", "4i", 0.2319, 0, 0.2956], ["O", "4i", 0.233, 0, 0.6785], ["O", "8j", 0.0565, 0.2756, 0.3535]], "relaxed_in": "r²SCAN", "starting_structure": "a calculated one from the Alexandria database"}, "ground_state": {"method": "r²SCAN", "program": "our DFT code", "energy_above_hull_meV_per_atom": 63, "magnetic_order": "none"}, "notes_on_the_results": {"notes": ["The highest energy at which K 3p holds most of the states is −13.17 eV, and the next band begins 1.80 eV above that.", "The remaining notes are on the crystal's structure and ground state.", "In our tests on compounds of Rh, Ir, Pd, Pt or Au with oxygen or a halogen, so narrow a gap in r²SCAN was typically 45 to 65% narrower than HSE06's, which may itself be too wide."]}, "run_times": {"this_property": ["Our DFT code, r²SCAN single point with density of states (15 atoms, 180 k-points, 1,210-point k-mesh for the density of states): 22 s on 16 vCPUs (AMD EPYC)."]}}